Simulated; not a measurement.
{"formula": "Pu2ClF4", "space_group": "R-3m", "property": "band gap", "method": {"name": "HSE06, without phonons or spin–orbit coupling", "program": "dft", "known_error": "We have no test on such magnets, and in our tests on four magnetic dioxides of actinides HSE06 missed the measured gap by 0.3 eV on average."}, "notes": ["HSE06 with spin–orbit coupling isn't set up here for magnets.", "Spin–orbit coupling, which is left out, splits a partly filled f shell, and may change this gap markedly.", "Coordinates of k are in the reciprocal axes of the conventional cell.", "The remaining notes are on the crystal's structure and ground state.", "A partly filled 5f shell has several states in r²SCAN, and a calculation can end in one that is up to 0.1 eV per atom above the lowest, with another gap and another ranking of the magnetic orders. In our tests, r²SCAN's volumes for metals with moments on plutonium ran from 6% too small to 10% too large.", "The ground state's moments on plutonium are the spins alone, without the orbital moments that spin–orbit coupling brings. The real moments on plutonium, and their order, may be quite different, and in many such metals they vanish.", "DFT can miss strong correlation in the 5f bands of plutonium, so the real states at the Fermi level may be quite different.", "Without a U, r²SCAN can turn an insulating oxide or halide with moments into a metal.", "r²SCAN can give a metal moments that are too large, or that the real one lacks, and can choose the wrong order."], "caution": "The crystal's structure or ground state is in some doubt; see the notes after the results.", "structure": {"cell": {"a": 4.157, "c": 23.106}, "sites": [["Pu", "6c", 0, 0, 0.2406], ["Cl", "3a", 0, 0, 0], ["F", "6c", 0, 0, 0.1364], ["F", "6c", 0, 0, 0.4207]], "relaxed_in": "r²SCAN", "starting_structure": "a calculated one from the Alexandria database"}, "values": {"band_gap_eV": 0.11, "gap_type": "direct", "valence_top_at": "zone-boundary point k = (0, 0, 1.5)", "conduction_bottom_at": "zone-boundary point k = (0, 0, 1.5)", "least_direct_gap_eV": 0.11, "band_gap_with_spin_orbit_eV": null}, "ground_state": {"method": "r²SCAN", "program": "dft", "energy_above_hull_meV_per_atom": 0, "band_gap_eV": 0.0, "band_gap_with_spin_orbit_eV": 0.0, "magnetic_order": "ferromagnetic", "kind_of_order_is_decided_in_this_method": false}, "notes_on_the_results": {"notes": ["Both edges belong to the majority spin.", "The remaining notes are on the crystal's structure and ground state.", "The magnetic order is undecided, since the lowest states are too close to rank with confidence.", "A distortion to a lower symmetry strains the crystal by up to 0.9% and shifts atoms by up to 0.05 Å, which is averaged out in the structure that is given."]}, "run_times": {"this_property": ["HSE06 single point with band energies, 3 runs (7 atoms, 144 k-points, spin-polarised): from 3.1 min to 14 min (both of those: bands at 11 k-points) on 16 vCPUs, summing to 24 min.", "PBEsol+U single point, 2 runs (7 atoms, 24 k-points, spin-polarised): 12 to 36 s each on 4 vCPUs (Intel Xeon).", "PBEsol+U search for the lowest filling of the orbitals (7 atoms, 24 k-points, spin-polarised, light settings): 54 s on 4 vCPUs (Intel Xeon).", "Together these used 6.6 vCPU-hours."]}}